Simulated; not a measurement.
{"formula": "DyCo2In", "space_group": "Pmma", "property": "electric field gradients and quadrupole couplings", "method": {"name": "r²SCAN", "program": "our DFT code", "known_error": "In our tests on 74 crystals, none a known magnet or with a U, 83 quadrupole couplings lay typically 10% from the measured ones, but small ones can be far off, and in four salts with nearly degenerate d orbitals Fe's Mössbauer splittings were mostly 1.6 to 3 times too large."}, "notes": ["The gradients are for atoms at rest. Vzz is the tensor's principal value of largest size. A coupling is the size of eQVzz/h, for the isotope's tabulated quadrupole moment Q (Stone, IAEA, INDC(NDS)-0833, 2021). A site's number counts its element's sites in the structure's order.", "Spin–orbit coupling is left out, which can move the gradients at and beside In. In our tests it moved some heavy elements' by next to nothing, and Bi's in Bi₂Se₃ by over half.", "The gradients are those of the magnetic state, whose order, uneven filling of the orbitals or slight distortion can give a site a gradient or an asymmetry that the structure's symmetry forbids. Where it makes a site's atoms differ, the largest is given. An NQR line leaves out the hyperfine field of that order, which would split it.", "In our tests on five metals of lanthanides with 4f in the core, each relaxed in both codes, our DFT code's and VASP's gradients at atoms other than the lanthanide and Pt differed by up to a quarter, and small ones and their asymmetries by more.", "Any hyperfine field from the 4f moments of Dy is left out.", "The remaining notes are on the crystal's structure and ground state.", "Dy is calculated as trivalent, with its 4f electrons held in the core, so their moment and levels are left out. Its PAW file is pslibrary's, regenerated with an added f projector that was set by agreement with VASP.", "r²SCAN puts the magnetic metals Cr, Fe and Co too low in energy beside many of their compounds, so one that has been made can seem unstable, most of all where that element is among its competing phases.", "r²SCAN can give a metal moments that are too large, or that the real one lacks, and can choose the wrong order."], "caution": "Some of these results are doubtful; see the notes after them.", "structure": {"cell": {"a": 4.97, "b": 3.989, "c": 7.26}, "sites": [["Dy", "2e", 0.25, 0, 0.2893], ["Co", "2b", 0, 0.5, 0], ["Co", "2e", 0.25, 0, 0.917], ["In", "2f", 0.25, 0.5, 0.6476]], "relaxed_in": "r²SCAN", "starting_structure": "a calculated one from the Materials Project"}, "values": {"sites": {"Dy": {"Vzz_1e21_V_per_m2": null}, "Co1": {"Vzz_1e21_V_per_m2": 5.92, "asymmetry": 0.47, "isotope": "59Co", "quadrupole_coupling_size_MHz": 60.2, "highest_NQR_line_MHz": 12.6}, "Co2": {"Vzz_1e21_V_per_m2": -1.66, "asymmetry": 0.9, "isotope": "59Co", "quadrupole_coupling_size_MHz": 16.8, "highest_NQR_line_MHz": 3.29}, "In": {"Vzz_1e21_V_per_m2": 4.92, "asymmetry": 0.21, "Vzz_axis": "along a", "isotope": "115In", "quadrupole_coupling_size_MHz": 91.9, "highest_NQR_line_MHz": 15.3}}}, "ground_state": {"method": "r²SCAN", "program": "our DFT code", "energy_above_hull_meV_per_atom": 9, "magnetic_order_without_4f_moments": "antiferromagnetic", "kind_of_order_is_decided_in_this_method": false}, "notes_on_the_results": {"notes": ["In 10²¹ V/m², Vzz comes out as +8.89 (asymmetry 0.66) at Dy. That isn't given as a value, since the 4f electrons are frozen as a round shell, which leaves out their own gradient.", "By Löwdin's projections, In's p orbital along the axis of Vzz holds 0.78 electrons, and the two across it 0.87 each on average. These counts move charge from anions to cations, so they compare only between sites with like neighbours, and to about 0.03 electron. In our tests an imbalance of under 0.2 electron followed the gradient poorly.", "At Co1 and Co2, a coarser mesh of k-points may change the gradient by up to a quarter, or by 0.04 × 10²¹ V/m² where it is small.", "Where the asymmetry is near 1, Vzz's sign and axis say little.", "The remaining notes are on the crystal's structure and ground state.", "The magnetic order is undecided, since the lowest states are too close to rank with confidence."]}, "run_times": {"this_property": ["Our DFT code, r²SCAN single point with electric field gradients, 2 runs (16 atoms, spin-polarised): 33 s (330 k-points) and 50 s (648 k-points) on 16 vCPUs (AMD EPYC).", "Our DFT code, r²SCAN single point (16 atoms, 330 k-points, spin-polarised): 47 s on 16 vCPUs (AMD EPYC).", "Together these used 35 vCPU-minutes."]}}